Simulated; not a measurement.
{"formula": "Ba3In2", "space_group": "C2/c", "property": "relaxed structure and formation energy", "method": {"name": "r²SCAN", "program": "dft", "known_error": "On alloys and other crystals with few anions or none in our tests, it missed measured formation enthalpies by 0.05 eV per atom and volumes by 1.5% on average. Its competing phases and elements may have used one too. Put on one zero, their energies agreed within 0.13 meV per atom in nine of ten, but about one magnetic run in fifty ended in another state."}, "notes": ["A learned potential took the relaxation's first steps, and DFT finished it. No distortion of lower symmetry was looked for, except any that an order of spins or orbitals brings, so the crystal may be unstable against one.", "The hull is built from a list of measured and predicted phases of these elements, in the same method. Most of those were relaxed by a learned potential and then loosely by DFT, which in a few left the potential's cell as it was.", "The states at the Fermi level are averaged over about 0.1 eV.", "A label such as Ba1 counts that element's sites, in the structure's order.", "The formation energy is relative to bcc Ba and tetragonal In."], "structure": {"cell": {"a": 9.595, "b": 9.515, "c": 9.762, "beta": 109.02}, "sites": [["Ba", "4e", 0, 0.1636, 0.25], ["Ba", "8f", 0.2056, 0.4602, 0.9683], ["In", "8f", 0.0966, 0.2129, 0.662]], "relaxed_in": "r²SCAN", "before_relaxation": {"source": "a calculated one, made by putting other elements into a structure from the Materials Project or the Crystallography Open Database and relaxing it with the learned potential PET-OMat", "space_group": "C2/c", "cell": {"a": 9.781, "b": 9.533, "c": 9.683, "beta": 108.33}, "sites": [["Ba", "4e", 0, 0.1723, 0.25], ["Ba", "8f", 0.2057, 0.4571, 0.9736], ["In", "8f", 0.0971, 0.2115, 0.6568]]}}, "values": {"formation_energy_eV_per_atom": -0.505, "energy_above_hull_meV_per_atom": 0, "cohesive_energy_eV_per_atom": 2.69, "band_gap_eV": 0.0, "states_at_fermi_level_per_eV_per_atom": 0.68, "unenhanced_sommerfeld_coefficient_mJ_per_K2_per_mol_of_atoms": 1.6, "density_g_per_cm3": 5.06, "volume_Å3_per_atom": 42.13, "magnetic_order": "none", "dimensions_of_bonding": 3, "is_polar": false, "nearest_neighbours_Å": {"In–In": 2.91, "Ba–In": 3.55, "Ba–Ba": 3.77}, "neighbours": {"Ba1": "6 Ba (2 at 3.77, 2 at 4.22 and 2 at 4.30 Å) and 6 In (2 at 3.85, 2 at 3.86 and 2 at 3.87 Å)", "Ba2": "6 In at 3.55 to 3.97 Å and 5 Ba at 3.77 to 4.30 Å", "In": "1 In at 2.91 Å and 9 Ba at 3.55 to 3.97 Å"}, "lowest_mixture_of_other_formulas": [{"formula": "BaIn", "space_group": "Cmcm", "share_of_atoms": 0.541, "formation_energy_eV_per_atom": -0.579, "structure_is_from": "the Materials Project"}, {"formula": "Ba28In11", "space_group": "Imm2", "share_of_atoms": 0.459, "formation_energy_eV_per_atom": -0.395, "structure_is_by_analogy": true}], "energy_above_that_mixture_meV_per_atom": -10}, "notes_on_the_results": {"notes": ["Another structure of this formula, one built by analogy with a form of Ba₃Sn₂, in space group P4_32_12, lies 13 meV per atom above the crystal.", "No lower state came from starting with parallel or opposed spins."]}, "run_times": {"relaxation_and_ground_state": ["The learned potential PET-MAD, first guess at the structure, which DFT may not use (10 atoms): 14 s on 4 vCPUs (AMD EPYC).", "r²SCAN single point, 2 runs (10 atoms): 14 s (96 k-points, light settings) and 34 s (30 k-points, spin-polarised) on 4 vCPUs (AMD EPYC).", "r²SCAN single point, 8 runs (spin-polarised, light settings): from 12 s to 35 s (both of those: 10 atoms, 96 k-points) on 16 vCPUs (AMD EPYC), summing to 2.9 min.", "r²SCAN relaxation, 2 runs (10 atoms): 18 s (240 k-points, 2 steps) and 19 s (96 k-points, 7 steps) on 16 vCPUs (AMD EPYC).", "r²SCAN single point with band energies (10 atoms, 96 k-points, bands at 184 k-points): 30 s on 16 vCPUs (AMD EPYC).", "Together these used 69 vCPU-minutes."]}}